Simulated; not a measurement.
{"formula": "YThPd6", "space_group": "P4/mmm", "property": "Bader charges", "method": {"name": "r²SCAN, with Bader's analysis of the density", "program": "our DFT code", "known_error": "In our tests on over 100 crystals, our DFT code's and VASP's mean charges of an element differed by 0.01 e in the median, and by about 0.3 e at most, in perchlorates, where our DFT code's match a calculation with all the electrons."}, "notes": ["A Bader charge is not an oxidation state: in a salt it's usually smaller, and in an alloy it also counts how the atoms share the space.", "Our own script averages the atoms' charges, and gives any maximum of the density on a bond between two like atoms of a non-metal or metalloid to those atoms.", "Electrons between the atoms, as in an electride, count as an atom's unless the density has a maximum there.", "The values leave out spin–orbit coupling."], "values": {"mean_charges_e": {"Y": 1.74, "Th": 1.79, "Pd": -0.59}, "mean_basin_volumes_Å3": {"Y": 13.4, "Th": 18.6, "Pd": 18.3}}, "structure": {"cell": {"a": 4.144, "c": 8.26}, "sites": [["Y", "1a", 0, 0, 0], ["Th", "1b", 0, 0, 0.5], ["Pd", "1c", 0.5, 0.5, 0], ["Pd", "1d", 0.5, 0.5, 0.5], ["Pd", "4i", 0, 0.5, 0.2488]], "relaxed_in": "r²SCAN", "starting_structure": "a calculated one from the Alexandria database"}, "ground_state": {"method": "r²SCAN", "program": "our DFT code", "energy_above_hull_meV_per_atom": 0, "magnetic_order": "none"}, "run_times": {"this_property": ["Our DFT code, r²SCAN single point with Bader charges (8 atoms, 576 k-points): 37 s on 4 vCPUs (Intel Xeon)."]}}